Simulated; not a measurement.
{"formula": "RbKGeSe3", "space_group": "P-1", "property": "refractive index and optical absorption", "method": {"name": "r²SCAN+rVV10 by independent particles, moved to HSE06's gap, without excitons, local fields, phonons or spin–orbit coupling", "program": "dft", "known_error": "In our tests on 54 crystals with direct gaps over 1.2 eV, it missed the refractive index measured below the gap by 3% on average, while Abbe numbers were about a quarter too high, and absorption near the edge was often only half the measured."}, "notes": ["The onsets share the error of HSE06's gap. In our tests on 150 semiconductors to which it gave 1 to 4 eV, HSE06 missed the measured gap by 0.3 eV on average, and was up to about 1 eV too narrow in ionic ones.", "Coordinates of k are in the reciprocal axes of the conventional cell.", "The remaining notes are on the crystal's structure and ground state.", "The gap in r²SCAN+rVV10 is typically 20 to 30% too narrow, by our tests."], "structure": {"cell": {"a": 6.984, "b": 7.836, "c": 8.643, "alpha": 87.66, "beta": 70.26, "gamma": 61.37}, "sites": [["Rb", "2i", 0.1123, 0.0521, 0.1834], ["K", "2i", 0.2895, 0.3008, 0.6258], ["Ge", "2i", 0.4254, 0.4402, 0.1895], ["Se", "2i", 0.1943, 0.6784, 0.4189], ["Se", "2i", 0.2425, 0.5247, -0.0202], ["Se", "2i", 0.4494, 0.8822, 0.7694]], "relaxed_in": "r²SCAN+rVV10", "starting_structure": "a calculated one from the Open Quantum Materials Database"}, "values": {"refractive_index_at_long_wavelengths": 2.1, "electronic_permittivity": 4.41, "refractive_index_at_589_nm": 2.22, "refractive_index_at_589_nm_by_polarisation": {"at 12° from a": 2.15, "nearly perpendicular to the ac plane": 2.24, "at 31° from c": 2.27}, "birefringence_at_long_wavelengths": 0.112, "birefringence_at_589_nm": 0.12, "abbe_number": null, "onset_of_direct_absorption_at_1_per_μm_eV": 2.8, "onset_above_band_gap_eV": 0.26, "onset_of_direct_absorption_at_10_per_μm_eV": 3.43, "direct_absorption_at_589_nm_per_μm": 0, "efficiency_of_an_ideal_solar_cell_0.5_μm_thick_by_direct_absorption_percent": 6.7}, "ground_state": {"method": "r²SCAN+rVV10", "program": "dft", "energy_above_hull_meV_per_atom": 0, "magnetic_order": "none"}, "notes_on_the_results": {"notes": ["Every transition is moved up by 0.65 eV, which makes the least direct gap 2.63 eV, as in HSE06. The band gap in HSE06 is 2.54 eV, and without phonons nothing is absorbed between the two.", "The transition across r²SCAN+rVV10's least direct gap, at the zone-boundary point k = (0, 0.5, 0), is weak: its Kane energy 2|p|²/m is 0.04 eV, as a mean over polarisations. The first transition at that point whose mean Kane energy is 1 eV or more lies 0.89 eV higher.", "Some polarisation reaches 1 per μm at 2.75 eV, and at 2.99 eV all of them do, a spread of 0.25 eV. The first polarisation lies at 17° from a and the last at 29° from b, 74° apart.", "Up to 10 eV, the mean ε₂, smoothed by 0.1 eV, has peaks of 4.1 at 4.6 eV, 7.6 at 6.6 eV and 6.4 at 8.0 eV.", "The mean index rises by 0.1170 from 656 to 486 nm, for an Abbe number of 10.4, which doesn't count, since the crystal absorbs at or near those wavelengths.", "Sunlight (AM1.5G) offers 5.8 mA/cm² above the band gap of 2.54 eV, of which a film 500 nm thick on a mirror, with no reflection at its front, absorbs 3.3 by direct transitions. With only the radiative loss of a perfect absorber with that gap, a film's efficiency would be 6.7%."]}, "run_times": {"this_property": ["HSE06 single point with band energies (12 atoms, 36 k-points, bands at 7 k-points): 36 s on 32 vCPUs (Intel Xeon).", "r²SCAN+rVV10 single point with independent-particle optics (12 atoms, 48 k-points, 147 bands, k·p interpolation between the k-points): 28 s on 16 vCPUs (AMD EPYC).", "r²SCAN+rVV10 single point with independent-particle optics (12 atoms, 48 k-points, 1 k-point for the optics, 24 empty bands): 17 s on 16 vCPUs (AMD EPYC).", "Together these used 31 vCPU-minutes."]}}